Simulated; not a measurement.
{"property": "energy of a planar fault in a random alloy", "host": "Al", "host_structure": "fcc", "alloy": "Al(1−x)Ge(x) at x = 0.083", "fault": "intrinsic stacking fault on (1 1 1)", "series": ["The intrinsic stacking fault on (1 1 1) in fcc Al(1−x)Ge(x)", "The intrinsic stacking fault on (1 1 1) in fcc Al with a guest on a twelfth of the sites of Al"], "definition": "The energy is the excess over the same cell before it slips, for each unit of area. It's the mean over six planes, each slipped in turn, with no atoms changing places, and so with no segregation. The alloy is taken as random, in the host's structure, and needn't be stable so.", "method": "r²SCAN, with plane waves and PAW, in a leaning periodic cell of 72 atoms with no vacuum, and one fault in its 14 Å. The cell is a special quasirandom one of our own making, with as many guests in each plane, annealed so that their pairs, and the changes in those on slipping, are near a random alloy's. Its volume and atoms were relaxed. After each slip the atoms and the cell's height relaxed again. The plane waves faded out smoothly about a cutoff of 360 eV, with Gaussian smearing of 0.2 eV, and energies are taken to zero width. It was relaxed on 4×4×3 k-points, and its energy is on 9×9×6. The DFT code's search for lower electronic states ran on each final structure, on the coarser mesh, and included magnetic ones. PBEsol and RPBE repeated every slip as single points on r²SCAN's structures, at 300 and 300 eV. The structures were scaled by 1.005 for PBEsol and 1.018 for RPBE, which brings the pure host to that functional's own volume. There is no spin–orbit coupling, and no vibration or temperature. r²SCAN took 3 such cells, from different seeds, and the energy is their mean. The other methods took the first alone, and add r²SCAN's change from that to the mean. The details below are the first's.", "known_errors": "The changes from the pure host missed their check against six measured alloys, of Cu, Ag, Ni and Ge. All fell, as measured, but five fell too far, and the median error was 91% (19 mJ/m²). In Cu that can take the energy below zero, where the measured ones stay positive. The one semiconductor was GeSi, whose measured change is within its own error. Real alloys needn't be random. Denser k-meshes moved three metallic alloys' energies by about 2 mJ/m² or less, which is up to a third of a small one. Six pure metals in this short cell were within 3 mJ/m² of their own records, which is 16% for Ag. Dilute cells from different seeds can be alike, and then understate the error. ", "fault_energy_mJ_per_m2": {"r2SCAN": 122, "PBEsol": 95.7, "RPBE": 87.3}, "by_cell_r2SCAN_mJ_per_m2": [123, 123, 120], "by_slip_mJ_per_m2": {"r2SCAN": [121, 119, 130, 118, 123, 128], "PBEsol": [95.5, 94.4, 102, 93.8, 95.4, 100], "RPBE": [87.4, 87.2, 92.8, 84.6, 86.9, 91.3]}, "standard_deviation_of_single_slips_r2SCAN_mJ_per_m2": 4.8, "at_the_fault_r2SCAN": {"on_the_coarser_mesh_mJ_per_m2": 133, "bonds_across_a_plane": {"Al–Al": {"count": 30.3, "mean_ang": 2.864}, "Al–Ge": {"count": 5.3, "mean_ang": 2.896}, "Ge–Ge": {"count": 0.3, "mean_ang": 3.041}}}, "before_the_slip_r2SCAN": {"a_ang": 4.008, "a_over_the_host's": 1.0033, "bonds_in_the_cell": {"Al–Al": {"count": 362.0, "mean_ang": 2.831}, "Al–Ge": {"count": 68.0, "mean_ang": 2.849}, "Ge–Ge": {"count": 2.0, "mean_ang": 2.911}}, "mean_bader_charges_e": {"Al": 0.11, "Ge": -1.2}, "cell_ang": [[8.503, -4.909, 0.0], [0.0, 9.818, 0.0], [0.0, 0.0, 13.885]], "atoms_ang": ["Al 1.415 0.817 1.160", "Al 2.824 3.271 1.157", "Al 4.240 0.842 1.163", "Al 5.670 3.274 1.154", "Al 7.095 0.841 1.162", "Al 0.012 8.183 1.157", "Al 1.422 5.721 1.158", "Al 2.834 -1.636 1.161", "Al 4.241 5.702 1.147", "Ge 5.664 -1.632 1.151", "Al 7.098 -4.115 1.149", "Al 0.004 3.272 1.159", "Al 2.824 1.624 3.453", "Al 4.250 4.064 3.461", "Al 5.680 1.613 3.449", "Al 7.086 4.054 3.473", "Al 0.012 6.535 3.466", "Al 1.406 -0.823 3.473", "Al 2.829 6.551 3.471", "Al 4.239 -0.804 3.491", "Ge 5.674 -3.302 3.533", "Al 7.104 -0.813 3.483", "Al 0.004 1.636 3.471", "Al 1.432 4.087 3.474", "Al -0.008 0.007 5.782", "Al 1.418 2.454 5.781", "Al 2.815 -0.018 5.780", "Ge 4.276 2.417 5.780", "Al 5.674 -0.040 5.766", "Al 7.102 2.454 5.766", "Al 0.021 4.900 5.771", "Al 1.411 7.361 5.789", "Al 2.845 4.919 5.785", "Al 4.236 -2.451 5.813", "Al 5.677 4.903 5.810", "Al 7.105 -2.449 5.818", "Al 1.419 0.819 8.081", "Al 2.835 3.280 8.100", "Al 4.241 0.805 8.097", "Al 5.658 3.292 8.121", "Ge 7.076 0.821 8.072", "Al 0.001 8.200 8.098", "Al 1.427 5.733 8.098", "Al 2.829 -1.632 8.102", "Al 4.251 5.727 8.101", "Al 5.665 -1.657 8.098", "Al 7.086 -4.091 8.107", "Al 0.020 3.259 8.105", "Ge 2.840 1.632 10.440", "Al 4.252 4.118 10.421", "Al 5.674 1.663 10.401", "Al 7.083 4.095 10.412", "Al -0.007 6.550 10.430", "Al 1.411 -0.830 10.415", "Al 2.830 6.548 10.412", "Al 4.255 -0.834 10.384", "Al 5.669 -3.269 10.413", "Al 7.089 -0.821 10.401", "Al -0.006 1.632 10.414", "Al 1.400 4.109 10.408", "Al 0.009 0.008 12.725", "Al 1.406 2.462 12.742", "Al 2.821 -0.014 12.751", "Al 4.247 2.503 12.747", "Ge 5.644 0.064 12.668", "Al 7.097 2.493 12.730", "Al -0.005 4.910 12.734", "Al 1.415 7.357 12.729", "Al 2.819 4.911 12.725", "Al 4.238 -2.465 12.707", "Al 5.674 4.927 12.727", "Al 7.089 -2.457 12.708"]}, "run_times": ["r²SCAN relaxation of the perfect crystal, in the DFT code (1 atoms): 9 s on 8 vCPUs (AMD EPYC).", "r²SCAN relaxation and single point of the perfect alloy, in the DFT code, 3 runs (72 atoms): 258 to 449 s each on 16 vCPUs (AMD EPYC).", "r²SCAN relaxation and single point of the alloy, slipped on one plane, in the DFT code, 18 runs (72 atoms): 218 to 442 s each on 16 vCPUs (AMD EPYC).", "PBEsol search for the perfect crystal's volume, in the DFT code (1 atoms): 4 s on 8 vCPUs (AMD EPYC).", "PBEsol single points on r²SCAN's structures, in the DFT code, 7 runs (72 atoms): 103 to 123 s each on 16 vCPUs (AMD EPYC).", "RPBE search for the perfect crystal's volume, in the DFT code (1 atoms): 5 s on 8 vCPUs (AMD EPYC).", "RPBE single points on r²SCAN's structures, in the DFT code, 7 runs (72 atoms): 106 to 125 s each on 16 vCPUs (AMD EPYC)."]}